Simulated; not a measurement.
{"material": "amorphous Ga₀.₅Mg₀.₅O₀.₉₁N₀.₂₃ on 4H-SiC", "family": "amorphous insulators on GaN and silicon carbide", "design": {"channel": "4H-SiC", "host": "Ga", "guest": "Mg", "share": 0.5, "nitrogen": 0.2}, "what": "one periodic stack of amorphous Ga₀.₅Mg₀.₅O₀.₉₁N₀.₂₃ and 4H-SiC(0001), with two interfaces", "formula": "Ga29Mg29C120H24N15O62Si120", "method": "Quenched from the melt with the learned potential PET-MAD, and partly relaxed in r²SCAN with the channel's inner planes held. The barriers use this stack's line-up, HSE06 edges for the channel, and dielectric-dependent PBE0 edges for the vibrating glass. The channel is two mirrored halves, whose backs are capped with hydrogen and face each other across a gap.", "check_against_measurements": {"summary": "Barriers for holes were compared with 18 photoemission values from three groups, mostly of simple oxides on GaN. A change of insulator within one group's values was 0.63 eV off, against 1.03 eV for predicting no change, but among the metal oxides alone it was hardly better than predicting no change. Barriers for electrons failed the same check (1.6 eV off, no better than no change), and oxynitrides, the interface's own dipole and the other properties are unchecked.", "properties": {"barrier for holes": {"bar": "missed, with an error in a change of 0.63 eV, where 0.5 was allowed and predicting no change gives 1.03", "least_change_taken_as_resolved": "0.65 eV"}}, "failed": {"barrier for electrons": "an error in a change of 1.63 eV, against a bar of 0.50 and 1.60 for predicting no change"}}, "known_limit": "Against 12 measured cases on GaN and SiC, ten of this method's conduction edges were within about 0.8 eV, as often high as low. MgO's was about 3 eV too low, and that of an oxide of Al and Ti 1.5 eV too high. So a change in the barrier for electrons between insulators was no better than predicting none.", "caveats": ["By our own rule, a cell is partly crystallised if its cations' strongest Bragg peak is over half a perfect crystal's. Glassy ones have 0.15 to 0.4 of it, and some lie between.", "The hybrid's gaps of these glasses can miss those of real films by about 2 eV either way. Silica's is 9.9 eV against a measured 8.9 (Afanas'ev and Stesmans, 2000), and MgO's barriers on GaN are 2.3 eV for holes and 0.1 for electrons, against a measured 1.2 and 2.8 (Supardan and colleagues, 2019)."], "why_null": "On GaN, this method put the conduction edge about 3 eV too low for MgO, and 1.5 eV too high for an oxide of Al and Ti, so it gives no barrier for electrons for insulators like those.", "quench_ps": 13.8, "partly_crystallised": false, "strongest_bragg_peak_of_the_cations": 0.476, "barriers_ev": {"electrons": null, "holes": 1.241}, "r2scan_gap_at_one_k_point_ev": 2.247, "largest_force_left_ev_angstrom": 0.109, "structure_from_learned_potential": {"lattice_angstrom": [[9.228, 5.328, 0.0], [-9.228, 5.328, 0.0], [0.0, 0.0, 45.619]], "sites_fractional": [["Si", 0.9951, 0.4958, 0.6015], ["Si", 0.1631, 0.8285, 0.6011], ["Si", 0.9954, 0.9958, 0.6008], ["Si", 0.162, 0.3284, 0.6003], ["Si", 0.3294, 0.6627, 0.6019], ["Si", 0.3285, 0.1619, 0.6012], ["Si", 0.4957, 0.4973, 0.6019], ["Si", 0.6614, 0.8287, 0.6001], ["Si", 0.4951, 0.9964, 0.6007], ["Si", 0.6629, 0.3303, 0.6011], ["Si", 0.8274, 0.6596, 0.6002], ["Si", 0.8295, 0.1626, 0.601], ["C", 0.1634, 0.6632, 0.5872], ["C", 0.3292, 0.9964, 0.5871], ["C", 0.1627, 0.162, 0.5871], ["C", 0.3296, 0.4962, 0.5873], ["C", 0.496, 0.8306, 0.587], ["C", 0.4958, 0.33, 0.5877], ["C", 0.6625, 0.6628, 0.587], ["C", 0.8297, 0.9963, 0.5871], ["C", 0.6629, 0.1634, 0.5874], ["C", 0.8289, 0.4953, 0.5868], ["C", 0.9959, 0.8289, 0.5876], ["C", 0.9959, 0.3291, 0.5871], ["Si", 0.1662, 0.6661, 0.5459], ["Si", 0.3326, 0.9993, 0.5456], ["Si", 0.1661, 0.166, 0.5456], ["Si", 0.3326, 0.4995, 0.5458], ["Si", 0.4989, 0.8328, 0.5456], ["Si", 0.4991, 0.3329, 0.546], ["Si", 0.6657, 0.6658, 0.5455], ["Si", 0.8329, 0.9996, 0.5456], ["Si", 0.6661, 0.1663, 0.5457], ["Si", 0.8327, 0.4991, 0.5455], ["Si", 0.9994, 0.8326, 0.5457], ["Si", 0.9994, 0.3328, 0.5457], ["C", 0.1667, 0.5, 0.5318], ["C", 0.3333, 0.8333, 0.5318], ["C", 0.1667, 1.0, 0.5318], ["C", 0.3333, 0.3333, 0.5318], ["C", 0.5, 0.6667, 0.5318], ["C", 0.5, 0.1667, 0.5318], ["C", 0.6667, 0.5, 0.5318], ["C", 0.8333, 0.8333, 0.5318], ["C", 0.6667, 1.0, 0.5318], ["C", 0.8333, 0.3333, 0.5318], ["C", 0.0, 0.6667, 0.5318], ["C", 0.0, 0.1667, 0.5318], ["Si", 0.1667, 0.5, 0.4903], ["Si", 0.3333, 0.8333, 0.4903], ["Si", 0.1667, 1.0, 0.4903], ["Si", 0.3333, 0.3333, 0.4903], ["Si", 0.5, 0.6667, 0.4903], ["Si", 0.5, 0.1667, 0.4903], ["Si", 0.6667, 0.5, 0.4903], ["Si", 0.8333, 0.8333, 0.4903], ["Si", 0.6667, 1.0, 0.4903], ["Si", 0.8333, 0.3333, 0.4903], ["Si", 0.0, 0.6667, 0.4903], ["Si", 0.0, 0.1667, 0.4903], ["C", 0.1667, 0.6667, 0.4765], ["C", 0.3333, 0.0, 0.4765], ["C", 0.1667, 0.1667, 0.4765], ["C", 0.3333, 0.5, 0.4765], ["C", 0.5, 0.8333, 0.4765], ["C", 0.5, 0.3333, 0.4765], ["C", 0.6667, 0.6667, 0.4765], ["C", 0.8333, 0.0, 0.4765], ["C", 0.6667, 0.1667, 0.4765], ["C", 0.8333, 0.5, 0.4765], ["C", 0.0, 0.8333, 0.4765], ["C", 0.0, 0.3333, 0.4765], ["Si", 0.1667, 0.6667, 0.4351], ["Si", 0.3333, 0.0, 0.4351], ["Si", 0.1667, 0.1667, 0.4351], ["Si", 0.3333, 0.5, 0.4351], ["Si", 0.5, 0.8333, 0.4351], ["Si", 0.5, 0.3333, 0.4351], ["Si", 0.6667, 0.6667, 0.4351], ["Si", 0.8333, 0.0, 0.4351], ["Si", 0.6667, 0.1667, 0.4351], ["Si", 0.8333, 0.5, 0.4351], ["Si", 0.0, 0.8333, 0.4351], ["Si", 0.0, 0.3333, 0.4351], ["C", 1.0, 0.5, 0.4215], ["C", 0.1667, 0.8333, 0.4215], ["C", 0.0, 0.0, 0.4215], ["C", 0.1667, 0.3333, 0.4215], ["C", 0.3333, 0.6667, 0.4215], ["C", 0.3333, 0.1667, 0.4215], ["C", 0.5, 0.5, 0.4215], ["C", 0.6667, 0.8333, 0.4215], ["C", 0.5, 1.0, 0.4215], ["C", 0.6667, 0.3333, 0.4215], ["C", 0.8333, 0.6667, 0.4215], ["C", 0.8333, 0.1667, 0.4215], ["Si", 1.0, 0.5, 0.3799], ["Si", 0.1667, 0.8333, 0.3799], ["Si", 0.0, 0.0, 0.3799], ["Si", 0.1667, 0.3333, 0.3799], ["Si", 0.3333, 0.6667, 0.3799], ["Si", 0.3333, 0.1667, 0.3799], ["Si", 0.5, 0.5, 0.3799], ["Si", 0.6667, 0.8333, 0.3799], ["Si", 0.5, 1.0, 0.3799], ["Si", 0.6667, 0.3333, 0.3799], ["Si", 0.8333, 0.6667, 0.3799], ["Si", 0.8333, 0.1667, 0.3799], ["C", 0.1667, 0.6667, 0.3661], ["C", 0.3333, 0.0, 0.3661], ["C", 0.1667, 0.1667, 0.3661], ["C", 0.3333, 0.5, 0.3661], ["C", 0.5, 0.8333, 0.3661], ["C", 0.5, 0.3333, 0.3661], ["C", 0.6667, 0.6667, 0.3661], ["C", 0.8333, 0.0, 0.3661], ["C", 0.6667, 0.1667, 0.3661], ["C", 0.8333, 0.5, 0.3661], ["C", 0.0, 0.8333, 0.3661], ["C", 0.0, 0.3333, 0.3661], ["H", 0.1667, 0.6667, 0.3427], ["H", 0.3333, 0.0, 0.3427], ["H", 0.1667, 0.1667, 0.3427], ["H", 0.3333, 0.5, 0.3427], ["H", 0.5, 0.8333, 0.3427], ["H", 0.5, 0.3333, 0.3427], ["H", 0.6667, 0.6667, 0.3427], ["H", 0.8333, 0.0, 0.3427], ["H", 0.6667, 0.1667, 0.3427], ["H", 0.8333, 0.5, 0.3427], ["H", 0.0, 0.8333, 0.3427], ["H", 0.0, 0.3333, 0.3427], ["Si", 0.0033, 0.5079, 0.0006], ["Si", 0.1682, 0.8357, 0.0002], ["Si", 0.0034, 0.0076, 0.0008], ["Si", 0.1681, 0.3429, 0.0001], ["Si", 0.338, 0.6744, 0.9988], ["Si", 0.3311, 0.1738, 0.0005], ["Si", 0.506, 0.5088, 0.9983], ["Si", 0.6699, 0.8467, 0.9996], ["Si", 0.5024, 0.0117, 0.9996], ["Si", 0.6698, 0.3447, 0.0009], ["Si", 0.8392, 0.677, 0.0013], ["Si", 0.8367, 0.1753, 0.9997], ["C", 0.1704, 0.6711, 0.014], ["C", 0.3332, 0.0061, 0.0132], ["C", 0.1678, 0.1747, 0.0142], ["C", 0.3391, 0.5077, 0.0127], ["C", 0.5026, 0.8429, 0.0132], ["C", 0.5006, 0.3402, 0.0135], ["C", 0.6704, 0.6764, 0.0128], ["C", 0.8362, 0.0082, 0.0139], ["C", 0.6699, 0.176, 0.0136], ["C", 0.8365, 0.5088, 0.014], ["C", 0.0041, 0.8401, 0.0142], ["C", 0.0009, 0.3407, 0.014], ["Si", 0.1677, 0.6673, 0.0552], ["Si", 0.3332, 0.0007, 0.055], ["Si", 0.1669, 0.1681, 0.0554], ["Si", 0.3347, 0.5014, 0.0546], ["Si", 0.5005, 0.835, 0.0548], ["Si", 0.4997, 0.3345, 0.0551], ["Si", 0.6669, 0.6685, 0.0549], ["Si", 0.8334, 0.0013, 0.0552], ["Si", 0.6672, 0.168, 0.0551], ["Si", 0.8339, 0.5013, 0.0555], ["Si", 0.0008, 0.8344, 0.0555], ["Si", 0.0001, 0.3344, 0.0553], ["C", 0.1667, 0.5, 0.0689], ["C", 0.3333, 0.8333, 0.0689], ["C", 0.1667, 1.0, 0.0689], ["C", 0.3333, 0.3333, 0.0689], ["C", 0.5, 0.6667, 0.0689], ["C", 0.5, 0.1667, 0.0689], ["C", 0.6667, 0.5, 0.0689], ["C", 0.8333, 0.8333, 0.0689], ["C", 0.6667, 1.0, 0.0689], ["C", 0.8333, 0.3333, 0.0689], ["C", 0.0, 0.6667, 0.0689], ["C", 0.0, 0.1667, 0.0689], ["Si", 0.1667, 0.5, 0.1104], ["Si", 0.3333, 0.8333, 0.1104], ["Si", 0.1667, 1.0, 0.1104], ["Si", 0.3333, 0.3333, 0.1104], ["Si", 0.5, 0.6667, 0.1104], ["Si", 0.5, 0.1667, 0.1104], ["Si", 0.6667, 0.5, 0.1104], ["Si", 0.8333, 0.8333, 0.1104], ["Si", 0.6667, 1.0, 0.1104], ["Si", 0.8333, 0.3333, 0.1104], ["Si", 0.0, 0.6667, 0.1104], ["Si", 0.0, 0.1667, 0.1104], ["C", 0.1667, 0.6667, 0.1242], ["C", 0.3333, 0.0, 0.1242], ["C", 0.1667, 0.1667, 0.1242], ["C", 0.3333, 0.5, 0.1242], ["C", 0.5, 0.8333, 0.1242], ["C", 0.5, 0.3333, 0.1242], ["C", 0.6667, 0.6667, 0.1242], ["C", 0.8333, 0.0, 0.1242], ["C", 0.6667, 0.1667, 0.1242], ["C", 0.8333, 0.5, 0.1242], ["C", 0.0, 0.8333, 0.1242], ["C", 0.0, 0.3333, 0.1242], ["Si", 0.1667, 0.6667, 0.1656], ["Si", 0.3333, 0.0, 0.1656], ["Si", 0.1667, 0.1667, 0.1656], ["Si", 0.3333, 0.5, 0.1656], ["Si", 0.5, 0.8333, 0.1656], ["Si", 0.5, 0.3333, 0.1656], ["Si", 0.6667, 0.6667, 0.1656], ["Si", 0.8333, 0.0, 0.1656], ["Si", 0.6667, 0.1667, 0.1656], ["Si", 0.8333, 0.5, 0.1656], ["Si", 0.0, 0.8333, 0.1656], ["Si", 0.0, 0.3333, 0.1656], ["C", 1.0, 0.5, 0.1793], ["C", 0.1667, 0.8333, 0.1793], ["C", 0.0, 0.0, 0.1793], ["C", 0.1667, 0.3333, 0.1793], ["C", 0.3333, 0.6667, 0.1793], ["C", 0.3333, 0.1667, 0.1793], ["C", 0.5, 0.5, 0.1793], ["C", 0.6667, 0.8333, 0.1793], ["C", 0.5, 1.0, 0.1793], ["C", 0.6667, 0.3333, 0.1793], ["C", 0.8333, 0.6667, 0.1793], ["C", 0.8333, 0.1667, 0.1793], ["Si", 1.0, 0.5, 0.2208], ["Si", 0.1667, 0.8333, 0.2208], ["Si", 0.0, 0.0, 0.2208], ["Si", 0.1667, 0.3333, 0.2208], ["Si", 0.3333, 0.6667, 0.2208], ["Si", 0.3333, 0.1667, 0.2208], ["Si", 0.5, 0.5, 0.2208], ["Si", 0.6667, 0.8333, 0.2208], ["Si", 0.5, 1.0, 0.2208], ["Si", 0.6667, 0.3333, 0.2208], ["Si", 0.8333, 0.6667, 0.2208], ["Si", 0.8333, 0.1667, 0.2208], ["C", 0.1667, 0.6667, 0.2346], ["C", 0.3333, 0.0, 0.2346], ["C", 0.1667, 0.1667, 0.2346], ["C", 0.3333, 0.5, 0.2346], ["C", 0.5, 0.8333, 0.2346], ["C", 0.5, 0.3333, 0.2346], ["C", 0.6667, 0.6667, 0.2346], ["C", 0.8333, 0.0, 0.2346], ["C", 0.6667, 0.1667, 0.2346], ["C", 0.8333, 0.5, 0.2346], ["C", 0.0, 0.8333, 0.2346], ["C", 0.0, 0.3333, 0.2346], ["H", 0.1667, 0.6667, 0.2581], ["H", 0.3333, 0.0, 0.2581], ["H", 0.1667, 0.1667, 0.2581], ["H", 0.3333, 0.5, 0.2581], ["H", 0.5, 0.8333, 0.2581], ["H", 0.5, 0.3333, 0.2581], ["H", 0.6667, 0.6667, 0.2581], ["H", 0.8333, 0.0, 0.2581], ["H", 0.6667, 0.1667, 0.2581], ["H", 0.8333, 0.5, 0.2581], ["H", 0.0, 0.8333, 0.2581], ["H", 0.0, 0.3333, 0.2581], ["N", 0.9106, 0.4781, 0.7696], ["O", 0.7672, 0.1749, 0.8054], ["O", 0.835, 0.6547, 0.8027], ["O", 0.9937, 0.1573, 0.8523], ["Ga", 0.5941, 0.9755, 0.8829], ["Ga", 0.3236, 0.8023, 0.8442], ["Ga", 0.6674, 0.037, 0.941], ["O", 0.2673, 0.228, 0.8094], ["Mg", 0.6753, 0.8097, 0.7162], ["Mg", 0.9793, 0.8215, 0.6608], ["Ga", 0.5681, 0.5056, 0.7189], ["Mg", 0.1546, 0.15, 0.663], ["Ga", 0.6586, 0.6468, 0.6602], ["Ga", 0.1294, 0.0953, 0.784], ["Ga", 0.2856, 0.4883, 0.8189], ["N", 0.0928, 0.4197, 0.8064], ["Mg", 0.6506, 0.2942, 0.7124], ["Mg", 0.7321, 0.3379, 0.8912], ["N", 0.5041, 0.029, 0.9617], ["Mg", 0.3305, 0.1534, 0.7174], ["Ga", 0.9117, 0.1149, 0.8902], ["O", 0.8193, 0.6515, 0.6367], ["N", 0.694, 0.1567, 0.7415], ["Ga", 0.1239, 0.8014, 0.7071], ["Ga", 0.1014, 0.5033, 0.7679], ["Mg", 0.3287, 0.6429, 0.7126], ["Mg", 0.4253, 0.1459, 0.8759], ["O", 0.2204, 0.4885, 0.742], ["O", 0.6086, 0.3163, 0.7967], ["O", 0.4848, 0.1493, 0.6881], ["Mg", 0.8228, 0.9859, 0.6603], ["Mg", 0.0075, 0.6203, 0.8798], ["O", 0.1132, 0.7888, 0.9097], ["Ga", 0.6879, 0.5333, 0.9398], ["O", 0.6925, 0.693, 0.9174], ["O", 0.8106, 0.3168, 0.686], ["Mg", 0.0033, 0.3549, 0.9396], ["O", 0.067, 0.4966, 0.9028], ["O", 0.8585, 0.4792, 0.8522], ["O", 0.3843, 0.559, 0.904], ["Mg", 0.0048, 0.8053, 0.8252], ["Ga", 0.9591, 0.2262, 0.8164], ["Mg", 0.6549, 0.6555, 0.7887], ["O", 0.9346, 0.79, 0.8651], ["Mg", 0.3227, 0.9927, 0.6628], ["Ga", 0.8194, 0.1172, 0.714], ["O", 0.5104, 0.8697, 0.9169], ["Ga", 0.497, 0.1926, 0.948], ["O", 0.6335, 0.8268, 0.7914], ["O", 0.1261, 0.7205, 0.8415], ["O", 0.992, 0.9943, 0.6372], ["O", 0.1724, 0.1489, 0.7451], ["N", 0.2721, 0.397, 0.8569], ["Ga", 0.7551, 0.7545, 0.8789], ["O", 0.5009, 0.3317, 0.738], ["N", 0.9898, 0.4937, 0.6387], ["O", 0.3226, 0.1545, 0.6374], ["O", 0.1599, 0.3203, 0.6368], ["O", 0.8328, 0.5295, 0.9163], ["Mg", 0.9913, 0.5339, 0.8185], ["Mg", 0.8421, 0.8592, 0.943], ["Ga", 0.4511, 0.5636, 0.8663], ["N", 0.4942, 0.4987, 0.64], ["Mg", 0.5018, 0.6832, 0.936], ["O", 0.6655, 0.4746, 0.6868], ["O", 0.3273, 0.1798, 0.9638], ["O", 0.6618, 0.3589, 0.9645], ["O", 0.6612, 0.9877, 0.6869], ["O", 0.3127, 0.3065, 0.6881], ["O", 0.8255, 0.1556, 0.6372], ["O", 0.9579, 0.0756, 0.7959], ["O", 0.4895, 0.8096, 0.7367], ["O", 0.1623, 0.8296, 0.6374], ["Ga", 0.7457, 0.2921, 0.7742], ["O", 0.3491, 0.6848, 0.9633], ["N", 0.1373, 0.9776, 0.6922], ["Ga", 0.1933, 0.2041, 0.848], ["O", 0.9954, 0.6539, 0.6823], ["O", 0.7962, 0.8016, 0.6817], ["N", 0.6338, 0.6179, 0.8493], ["O", 0.8502, 0.6842, 0.9639], ["N", 0.3292, 0.6609, 0.6396], ["Ga", 0.8755, 0.633, 0.7611], ["Mg", 0.3357, 0.8375, 0.9411], ["Mg", 0.9893, 0.3272, 0.6625], ["O", 0.219, 0.0787, 0.8725], ["Mg", 0.4415, 0.336, 0.7809], ["O", 0.1473, 0.9396, 0.7978], ["O", 0.2366, 0.7102, 0.7787], ["O", 0.1868, 0.4869, 0.6842], ["Mg", 0.4294, 0.7114, 0.776], ["N", 0.0347, 0.799, 0.7436], ["Mg", 0.4831, 0.3176, 0.6621], ["Ga", 0.5109, 0.9903, 0.7333], ["O", 0.0821, 0.2543, 0.9111], ["O", 0.6767, 0.8635, 0.9629], ["Mg", 0.1513, 0.1805, 0.9441], ["Mg", 0.5947, 0.1681, 0.8265], ["Mg", 0.6559, 0.1558, 0.6609], ["O", 0.0071, 0.007, 0.9653], ["Ga", 0.2023, 0.8587, 0.768], ["N", 0.7535, 0.1415, 0.903], ["Ga", 0.0717, 0.9196, 0.8909], ["Mg", 0.7768, 0.008, 0.7744], ["Mg", 0.1706, 0.3257, 0.7142], ["O", 0.8364, 0.1782, 0.9635], ["O", 0.9998, 0.5104, 0.9643], ["O", 0.1621, 0.8168, 0.9643], ["Mg", 0.5004, 0.8396, 0.6587], ["O", 0.587, 0.3002, 0.8555], ["O", 0.661, 0.3285, 0.6375], ["O", 0.7132, 0.9026, 0.868], ["O", 0.2853, 0.7914, 0.6904], ["O", 0.491, 0.9963, 0.6372], ["Ga", 0.1578, 0.6455, 0.6587], ["O", 0.6575, 0.8258, 0.6364], ["O", 0.5289, 0.25, 0.9109], ["Mg", 0.612, 0.8079, 0.8324], ["O", 0.5089, 0.6222, 0.6991], ["N", 0.8479, 0.9801, 0.7354], ["O", 0.9429, 0.9683, 0.9075], ["Ga", 0.1926, 0.4356, 0.8919], ["O", 0.5287, 0.5251, 0.9619], ["O", 0.1558, 0.3409, 0.9649], ["N", 0.3952, 0.6796, 0.8377], ["O", 0.7024, 0.6302, 0.7473], ["O", 0.9877, 0.1791, 0.6895], ["O", 0.4363, 0.5222, 0.7901], ["Ga", 0.3215, 0.4847, 0.6573], ["Ga", 0.003, 0.6593, 0.9414], ["Ga", 0.6948, 0.4822, 0.8383], ["O", 0.3532, 0.001, 0.7454], ["Ga", 0.0137, 0.972, 0.7251], ["Ga", 0.836, 0.4829, 0.6636], ["N", 0.467, 0.9912, 0.8553]]}, "structure_after_r2scan": {"lattice_angstrom": [[9.228, 5.328, 0.0], [-9.228, 5.328, 0.0], [0.0, 0.0, 45.619]], "sites_fractional": [["Si", 0.9965, 0.495, 0.6012], ["Si", 0.1643, 0.8285, 0.6007], ["Si", 0.9967, 0.9956, 0.6008], ["Si", 0.1627, 0.3272, 0.6001], ["Si", 0.3306, 0.663, 0.6013], ["Si", 0.3295, 0.1613, 0.6011], ["Si", 0.4973, 0.4969, 0.6019], ["Si", 0.6626, 0.8287, 0.6001], ["Si", 0.4964, 0.9963, 0.6005], ["Si", 0.664, 0.3299, 0.601], ["Si", 0.8285, 0.6592, 0.6002], ["Si", 0.8308, 0.162, 0.601], ["C", 0.1642, 0.6629, 0.587], ["C", 0.3304, 0.9963, 0.5871], ["C", 0.1637, 0.1616, 0.587], ["C", 0.3306, 0.4957, 0.5873], ["C", 0.4973, 0.8305, 0.5869], ["C", 0.4969, 0.3297, 0.5878], ["C", 0.6638, 0.6626, 0.5871], ["C", 0.8308, 0.996, 0.5871], ["C", 0.6642, 0.1633, 0.5874], ["C", 0.83, 0.4951, 0.5868], ["C", 0.9968, 0.8287, 0.5876], ["C", 0.9971, 0.3286, 0.587], ["Si", 0.1663, 0.666, 0.5458], ["Si", 0.3328, 0.9993, 0.5456], ["Si", 0.1662, 0.1657, 0.5456], ["Si", 0.3329, 0.4993, 0.5459], ["Si", 0.4993, 0.8328, 0.5456], ["Si", 0.4994, 0.3328, 0.546], ["Si", 0.6659, 0.6656, 0.5456], ["Si", 0.833, 0.9995, 0.5456], ["Si", 0.6663, 0.1662, 0.5458], ["Si", 0.8327, 0.499, 0.5456], ["Si", 0.9994, 0.8324, 0.5458], ["Si", 0.9995, 0.3325, 0.5457], ["C", 0.1667, 0.5, 0.5318], ["C", 0.3333, 0.8333, 0.5318], ["C", 0.1667, 1.0, 0.5318], ["C", 0.3333, 0.3333, 0.5318], ["C", 0.5, 0.6667, 0.5318], ["C", 0.5, 0.1667, 0.5318], ["C", 0.6667, 0.5, 0.5318], ["C", 0.8333, 0.8333, 0.5318], ["C", 0.6667, 1.0, 0.5318], ["C", 0.8333, 0.3333, 0.5318], ["C", 0.0, 0.6667, 0.5318], ["C", 0.0, 0.1667, 0.5318], ["Si", 0.1667, 0.5, 0.4903], ["Si", 0.3333, 0.8333, 0.4903], ["Si", 0.1667, 1.0, 0.4903], ["Si", 0.3333, 0.3333, 0.4903], ["Si", 0.5, 0.6667, 0.4903], ["Si", 0.5, 0.1667, 0.4903], ["Si", 0.6667, 0.5, 0.4903], ["Si", 0.8333, 0.8333, 0.4903], ["Si", 0.6667, 1.0, 0.4903], ["Si", 0.8333, 0.3333, 0.4903], ["Si", 0.0, 0.6667, 0.4903], ["Si", 0.0, 0.1667, 0.4903], ["C", 0.1667, 0.6667, 0.4765], ["C", 0.3333, 0.0, 0.4765], ["C", 0.1667, 0.1667, 0.4765], ["C", 0.3333, 0.5, 0.4765], ["C", 0.5, 0.8333, 0.4765], ["C", 0.5, 0.3333, 0.4765], ["C", 0.6667, 0.6667, 0.4765], ["C", 0.8333, 0.0, 0.4765], ["C", 0.6667, 0.1667, 0.4765], ["C", 0.8333, 0.5, 0.4765], ["C", 0.0, 0.8333, 0.4765], ["C", 0.0, 0.3333, 0.4765], ["Si", 0.1667, 0.6667, 0.4351], ["Si", 0.3333, 0.0, 0.4351], ["Si", 0.1667, 0.1667, 0.4351], ["Si", 0.3333, 0.5, 0.4351], ["Si", 0.5, 0.8333, 0.4351], ["Si", 0.5, 0.3333, 0.4351], ["Si", 0.6667, 0.6667, 0.4351], ["Si", 0.8333, 0.0, 0.4351], ["Si", 0.6667, 0.1667, 0.4351], ["Si", 0.8333, 0.5, 0.4351], ["Si", 0.0, 0.8333, 0.4351], ["Si", 0.0, 0.3333, 0.4351], ["C", 1.0, 0.5, 0.4215], ["C", 0.1667, 0.8333, 0.4215], ["C", 0.0, 0.0, 0.4215], ["C", 0.1667, 0.3333, 0.4215], ["C", 0.3333, 0.6667, 0.4215], ["C", 0.3333, 0.1667, 0.4215], ["C", 0.5, 0.5, 0.4215], ["C", 0.6667, 0.8333, 0.4215], ["C", 0.5, 1.0, 0.4215], ["C", 0.6667, 0.3333, 0.4215], ["C", 0.8333, 0.6667, 0.4215], ["C", 0.8333, 0.1667, 0.4215], ["Si", 1.0, 0.5, 0.3799], ["Si", 0.1667, 0.8333, 0.3799], ["Si", 0.0, 0.0, 0.3799], ["Si", 0.1667, 0.3333, 0.3799], ["Si", 0.3333, 0.6667, 0.3799], ["Si", 0.3333, 0.1667, 0.3799], ["Si", 0.5, 0.5, 0.3799], ["Si", 0.6667, 0.8333, 0.3799], ["Si", 0.5, 1.0, 0.3799], ["Si", 0.6667, 0.3333, 0.3799], ["Si", 0.8333, 0.6667, 0.3799], ["Si", 0.8333, 0.1667, 0.3799], ["C", 0.1667, 0.6667, 0.3661], ["C", 0.3333, 0.0, 0.3661], ["C", 0.1667, 0.1667, 0.3661], ["C", 0.3333, 0.5, 0.3661], ["C", 0.5, 0.8333, 0.3661], ["C", 0.5, 0.3333, 0.3661], ["C", 0.6667, 0.6667, 0.3661], ["C", 0.8333, 0.0, 0.3661], ["C", 0.6667, 0.1667, 0.3661], ["C", 0.8333, 0.5, 0.3661], ["C", 0.0, 0.8333, 0.3661], ["C", 0.0, 0.3333, 0.3661], ["H", 0.1667, 0.6667, 0.3427], ["H", 0.3333, 0.0, 0.3427], ["H", 0.1667, 0.1667, 0.3427], ["H", 0.3333, 0.5, 0.3427], ["H", 0.5, 0.8333, 0.3427], ["H", 0.5, 0.3333, 0.3427], ["H", 0.6667, 0.6667, 0.3427], ["H", 0.8333, 0.0, 0.3427], ["H", 0.6667, 0.1667, 0.3427], ["H", 0.8333, 0.5, 0.3427], ["H", 0.0, 0.8333, 0.3427], ["H", 0.0, 0.3333, 0.3427], ["Si", 0.0036, 0.5034, 0.0005], ["Si", 0.1678, 0.832, 0.0], ["Si", 0.0021, 0.0031, 0.0008], ["Si", 0.1683, 0.3383, 0.0001], ["Si", 0.3373, 0.669, 0.9988], ["Si", 0.3314, 0.1695, 0.0005], ["Si", 0.5057, 0.5048, 0.9982], ["Si", 0.67, 0.8418, 0.9995], ["Si", 0.5024, 0.0057, 0.9999], ["Si", 0.6683, 0.3395, 0.0004], ["Si", 0.8391, 0.6725, 0.0011], ["Si", 0.8365, 0.1717, 0.9995], ["C", 0.1702, 0.6678, 0.014], ["C", 0.3333, 0.0023, 0.0132], ["C", 0.1676, 0.1704, 0.0141], ["C", 0.3386, 0.5034, 0.0127], ["C", 0.5025, 0.8379, 0.0133], ["C", 0.5006, 0.3366, 0.0135], ["C", 0.6707, 0.6726, 0.0126], ["C", 0.8355, 0.0046, 0.0138], ["C", 0.6697, 0.1724, 0.0134], ["C", 0.8358, 0.5042, 0.0135], ["C", 0.0036, 0.8363, 0.0141], ["C", 0.0013, 0.3369, 0.0139], ["Si", 0.1676, 0.6666, 0.0551], ["Si", 0.3331, 0.0, 0.055], ["Si", 0.1669, 0.1673, 0.0553], ["Si", 0.3346, 0.5006, 0.0546], ["Si", 0.5004, 0.8341, 0.0548], ["Si", 0.4996, 0.3339, 0.055], ["Si", 0.6671, 0.6678, 0.0548], ["Si", 0.8334, 0.0008, 0.0551], ["Si", 0.6672, 0.1676, 0.055], ["Si", 0.8337, 0.5004, 0.0553], ["Si", 0.0006, 0.8336, 0.0554], ["Si", 1.0, 0.3338, 0.0552], ["C", 0.1667, 0.5, 0.0689], ["C", 0.3333, 0.8333, 0.0689], ["C", 0.1667, 1.0, 0.0689], ["C", 0.3333, 0.3333, 0.0689], ["C", 0.5, 0.6667, 0.0689], ["C", 0.5, 0.1667, 0.0689], ["C", 0.6667, 0.5, 0.0689], ["C", 0.8333, 0.8333, 0.0689], ["C", 0.6667, 1.0, 0.0689], ["C", 0.8333, 0.3333, 0.0689], ["C", 0.0, 0.6667, 0.0689], ["C", 0.0, 0.1667, 0.0689], ["Si", 0.1667, 0.5, 0.1104], ["Si", 0.3333, 0.8333, 0.1104], ["Si", 0.1667, 1.0, 0.1104], ["Si", 0.3333, 0.3333, 0.1104], ["Si", 0.5, 0.6667, 0.1104], ["Si", 0.5, 0.1667, 0.1104], ["Si", 0.6667, 0.5, 0.1104], ["Si", 0.8333, 0.8333, 0.1104], ["Si", 0.6667, 1.0, 0.1104], ["Si", 0.8333, 0.3333, 0.1104], ["Si", 0.0, 0.6667, 0.1104], ["Si", 0.0, 0.1667, 0.1104], ["C", 0.1667, 0.6667, 0.1242], ["C", 0.3333, 0.0, 0.1242], ["C", 0.1667, 0.1667, 0.1242], ["C", 0.3333, 0.5, 0.1242], ["C", 0.5, 0.8333, 0.1242], ["C", 0.5, 0.3333, 0.1242], ["C", 0.6667, 0.6667, 0.1242], ["C", 0.8333, 0.0, 0.1242], ["C", 0.6667, 0.1667, 0.1242], ["C", 0.8333, 0.5, 0.1242], ["C", 0.0, 0.8333, 0.1242], ["C", 0.0, 0.3333, 0.1242], ["Si", 0.1667, 0.6667, 0.1656], ["Si", 0.3333, 0.0, 0.1656], ["Si", 0.1667, 0.1667, 0.1656], ["Si", 0.3333, 0.5, 0.1656], ["Si", 0.5, 0.8333, 0.1656], ["Si", 0.5, 0.3333, 0.1656], ["Si", 0.6667, 0.6667, 0.1656], ["Si", 0.8333, 0.0, 0.1656], ["Si", 0.6667, 0.1667, 0.1656], ["Si", 0.8333, 0.5, 0.1656], ["Si", 0.0, 0.8333, 0.1656], ["Si", 0.0, 0.3333, 0.1656], ["C", 1.0, 0.5, 0.1793], ["C", 0.1667, 0.8333, 0.1793], ["C", 0.0, 0.0, 0.1793], ["C", 0.1667, 0.3333, 0.1793], ["C", 0.3333, 0.6667, 0.1793], ["C", 0.3333, 0.1667, 0.1793], ["C", 0.5, 0.5, 0.1793], ["C", 0.6667, 0.8333, 0.1793], ["C", 0.5, 1.0, 0.1793], ["C", 0.6667, 0.3333, 0.1793], ["C", 0.8333, 0.6667, 0.1793], ["C", 0.8333, 0.1667, 0.1793], ["Si", 1.0, 0.5, 0.2208], ["Si", 0.1667, 0.8333, 0.2208], ["Si", 0.0, 0.0, 0.2208], ["Si", 0.1667, 0.3333, 0.2208], ["Si", 0.3333, 0.6667, 0.2208], ["Si", 0.3333, 0.1667, 0.2208], ["Si", 0.5, 0.5, 0.2208], ["Si", 0.6667, 0.8333, 0.2208], ["Si", 0.5, 1.0, 0.2208], ["Si", 0.6667, 0.3333, 0.2208], ["Si", 0.8333, 0.6667, 0.2208], ["Si", 0.8333, 0.1667, 0.2208], ["C", 0.1667, 0.6667, 0.2346], ["C", 0.3333, 0.0, 0.2346], ["C", 0.1667, 0.1667, 0.2346], ["C", 0.3333, 0.5, 0.2346], ["C", 0.5, 0.8333, 0.2346], ["C", 0.5, 0.3333, 0.2346], ["C", 0.6667, 0.6667, 0.2346], ["C", 0.8333, 0.0, 0.2346], ["C", 0.6667, 0.1667, 0.2346], ["C", 0.8333, 0.5, 0.2346], ["C", 0.0, 0.8333, 0.2346], ["C", 0.0, 0.3333, 0.2346], ["H", 0.1667, 0.6667, 0.2581], ["H", 0.3333, 0.0, 0.2581], ["H", 0.1667, 0.1667, 0.2581], ["H", 0.3333, 0.5, 0.2581], ["H", 0.5, 0.8333, 0.2581], ["H", 0.5, 0.3333, 0.2581], ["H", 0.6667, 0.6667, 0.2581], ["H", 0.8333, 0.0, 0.2581], ["H", 0.6667, 0.1667, 0.2581], ["H", 0.8333, 0.5, 0.2581], ["H", 0.0, 0.8333, 0.2581], ["H", 0.0, 0.3333, 0.2581], ["N", 0.9189, 0.4696, 0.7691], ["O", 0.7714, 0.1527, 0.8039], ["O", 0.8531, 0.6489, 0.8026], ["O", 0.9943, 0.1367, 0.8524], ["Ga", 0.5966, 0.9474, 0.8833], ["Ga", 0.3132, 0.7655, 0.843], ["Ga", 0.6671, 0.0245, 0.9415], ["O", 0.2762, 0.215, 0.8096], ["Mg", 0.6777, 0.8095, 0.7151], ["Mg", 0.9809, 0.8193, 0.6607], ["Ga", 0.5794, 0.5042, 0.7208], ["Mg", 0.1578, 0.1483, 0.6631], ["Ga", 0.6606, 0.6388, 0.6614], ["Ga", 0.14, 0.0793, 0.7843], ["Ga", 0.2859, 0.4607, 0.8176], ["N", 0.0933, 0.3998, 0.8056], ["Mg", 0.6564, 0.2911, 0.7122], ["Mg", 0.7253, 0.3068, 0.8912], ["N", 0.5042, 0.0174, 0.962], ["Mg", 0.3367, 0.1499, 0.7172], ["Ga", 0.921, 0.1037, 0.8908], ["O", 0.8214, 0.6494, 0.6367], ["N", 0.7004, 0.1558, 0.7404], ["Ga", 0.1274, 0.7967, 0.7068], ["Ga", 0.1094, 0.4967, 0.7684], ["Mg", 0.335, 0.6418, 0.7117], ["Mg", 0.4207, 0.1005, 0.8746], ["O", 0.2374, 0.4917, 0.7428], ["O", 0.6222, 0.3097, 0.7986], ["O", 0.4897, 0.1474, 0.6877], ["Mg", 0.824, 0.9832, 0.6596], ["Mg", 0.9972, 0.5943, 0.8801], ["O", 0.111, 0.7695, 0.9095], ["Ga", 0.6899, 0.5262, 0.9398], ["O", 0.6952, 0.6798, 0.9161], ["O", 0.8147, 0.3173, 0.6854], ["Mg", 0.0102, 0.3491, 0.9398], ["O", 0.0702, 0.48, 0.9021], ["O", 0.8529, 0.4462, 0.8522], ["O", 0.3909, 0.5437, 0.9022], ["Mg", 0.0142, 0.794, 0.8257], ["Ga", 0.9641, 0.2062, 0.816], ["Mg", 0.6594, 0.6395, 0.7955], ["O", 0.9311, 0.7649, 0.8652], ["Mg", 0.326, 0.9922, 0.6623], ["Ga", 0.8257, 0.1122, 0.7146], ["O", 0.5033, 0.8517, 0.917], ["Ga", 0.4942, 0.1782, 0.9482], ["O", 0.6306, 0.8089, 0.7916], ["O", 0.1199, 0.694, 0.842], ["O", 0.9943, 0.9935, 0.6372], ["O", 0.1797, 0.139, 0.7458], ["N", 0.2703, 0.3729, 0.8565], ["Ga", 0.7451, 0.7199, 0.8757], ["O", 0.51, 0.3247, 0.7381], ["N", 0.9936, 0.4922, 0.6384], ["O", 0.3242, 0.1537, 0.6373], ["O", 0.1623, 0.3196, 0.6367], ["O", 0.8298, 0.5105, 0.9163], ["Mg", 0.9848, 0.514, 0.8181], ["Mg", 0.8421, 0.8493, 0.9422], ["Ga", 0.4526, 0.5415, 0.8638], ["N", 0.4953, 0.4981, 0.6403], ["Mg", 0.4971, 0.6674, 0.9354], ["O", 0.6699, 0.4758, 0.6868], ["O", 0.3279, 0.1726, 0.9637], ["O", 0.6565, 0.3492, 0.9638], ["O", 0.6652, 0.9849, 0.6871], ["O", 0.3162, 0.2958, 0.6891], ["O", 0.8279, 0.1549, 0.6371], ["O", 0.9665, 0.0538, 0.7968], ["O", 0.4955, 0.8058, 0.7361], ["O", 0.1643, 0.8281, 0.6372], ["Ga", 0.7576, 0.2828, 0.7738], ["O", 0.3475, 0.6748, 0.9633], ["N", 0.1408, 0.9726, 0.692], ["Ga", 0.1954, 0.1814, 0.8479], ["O", 0.9981, 0.6517, 0.6819], ["O", 0.7987, 0.8002, 0.6815], ["N", 0.63, 0.5753, 0.8472], ["O", 0.8503, 0.6765, 0.9635], ["N", 0.3305, 0.6617, 0.6391], ["Ga", 0.8832, 0.6278, 0.7619], ["Mg", 0.3349, 0.8272, 0.9415], ["Mg", 0.9924, 0.3261, 0.6627], ["O", 0.2166, 0.0447, 0.8697], ["Mg", 0.4502, 0.3237, 0.7805], ["O", 0.1626, 0.928, 0.7988], ["O", 0.2458, 0.7006, 0.7798], ["O", 0.1942, 0.4843, 0.6845], ["Mg", 0.4316, 0.6833, 0.7729], ["N", 0.0436, 0.7925, 0.7439], ["Mg", 0.4842, 0.3155, 0.6624], ["Ga", 0.5196, 0.9872, 0.733], ["O", 0.0877, 0.243, 0.9114], ["O", 0.6777, 0.8557, 0.9625], ["Mg", 0.1525, 0.1704, 0.9447], ["Mg", 0.5994, 0.1416, 0.8251], ["Mg", 0.6595, 0.1554, 0.6606], ["O", 0.0034, 0.9997, 0.9653], ["Ga", 0.2117, 0.848, 0.7679], ["N", 0.754, 0.1151, 0.9026], ["Ga", 0.0668, 0.8973, 0.8905], ["Mg", 0.7856, 0.9839, 0.7753], ["Mg", 0.1823, 0.3279, 0.7138], ["O", 0.8358, 0.174, 0.9632], ["O", 0.0015, 0.5029, 0.9641], ["O", 0.1617, 0.8114, 0.9642], ["Mg", 0.5029, 0.8401, 0.6581], ["O", 0.5822, 0.257, 0.8558], ["O", 0.6631, 0.3285, 0.6374], ["O", 0.7025, 0.8661, 0.8664], ["O", 0.2896, 0.7891, 0.6899], ["O", 0.4933, 0.9963, 0.637], ["Ga", 0.1595, 0.6481, 0.6575], ["O", 0.6585, 0.8267, 0.6362], ["O", 0.52, 0.2025, 0.9099], ["Mg", 0.5882, 0.8272, 0.8309], ["O", 0.5156, 0.6159, 0.7007], ["N", 0.8535, 0.9733, 0.7353], ["O", 0.9518, 0.9582, 0.9077], ["Ga", 0.1975, 0.4209, 0.8911], ["O", 0.5298, 0.5201, 0.9619], ["O", 0.1575, 0.333, 0.9649], ["N", 0.3915, 0.6491, 0.8368], ["O", 0.7066, 0.6179, 0.7505], ["O", 0.9928, 0.1798, 0.6901], ["O", 0.439, 0.5019, 0.7894], ["Ga", 0.3228, 0.4875, 0.6557], ["Ga", 0.0024, 0.6499, 0.9417], ["Ga", 0.6834, 0.4357, 0.8377], ["O", 0.3628, 0.9959, 0.7462], ["Ga", 0.0206, 0.9669, 0.7253], ["Ga", 0.8392, 0.4809, 0.663], ["N", 0.4774, 0.9529, 0.8514]]}, "definitions": "The barrier for holes is the channel's valence edge less the insulator's, and that for electrons is the insulator's conduction edge less the channel's. By our own rule, the glass's valence edge passes over one filled level for every 20 anions, which in oxides usually puts it 0.2 to 0.7 eV under the highest, and with nitrogen can put it further. Its conduction edge passes over up to as many empty levels that are spread over fewer than ten atoms.", "run_times": ["r²SCAN and HSE06 on the channel's crystal (8 atoms): 8 s on 16 vCPUs (Intel Xeon).", "melt, quench and vibrations of the glass with PET-MAD, 6 runs (128 atoms): 1,529 to 3,275 s each on 4 vCPUs (AMD EPYC, Intel Xeon).", "r²SCAN relaxation of the glass in the DFT code, 6 runs (128 atoms): 129 to 700 s each on 16 vCPUs (AMD EPYC, Intel Xeon).", "levels of the glass in the DFT code, once with HSE06 and twice with dielectric-dependent PBE0, 6 runs (128 atoms): 369 to 1,504 s each on 16 vCPUs (AMD EPYC, Intel Xeon).", "melt and quench of the insulator on the channel with PET-MAD, 10 runs (303 atoms): 773 to 2,758 s each on 16 vCPUs (AMD EPYC, Intel Xeon).", "r²SCAN relaxation of the stack in the DFT code, 10 runs (399 atoms): 201 to 541 s each on 16 vCPUs (AMD EPYC, Intel Xeon)."]}